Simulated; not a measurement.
{"formula": "Cs3SnPSe7", "space_group": "P-1", "property": "effective masses", "method": {"name": "r²SCAN+rVV10 without spin–orbit coupling or phonons, as the bare bands' conductivity masses, averaged over each edge's carriers at 300 K", "program": "The DFT code and BoltzTraP2 26.3.1", "known_error": "We have no test on bands as narrow as its holes', whose masses depend strongly on the functional, and whose real carriers often hop as small polarons, while in our tests the electrons' masses of 12 semiconductors were 8% off HSE06's."}, "notes": ["A carrier's mass is the harmonic mean over directions.", "The distance to the next band is the least at one k-point, among the states within 0.1 eV of the edge.", "A density-of-states mass gives the effective density of states at 300 K, and can lie under the conductivity mass where a band isn't parabolic.", "Values are capped at 50 mₑ. A heavier mass is only rough, and the interpolation's noise can make it far too light.", "Coordinates of k are in the reciprocal axes of the conventional cell.", "The remaining notes are on the crystal's structure and ground state.", "The gap in r²SCAN+rVV10 is typically 20 to 30% too narrow, by our tests."], "structure": {"cell": {"a": 7.445, "b": 9.86, "c": 12.356, "alpha": 80.39, "beta": 88.39, "gamma": 69.61}, "sites": [["Cs", "2i", 0.0616, 0.466, 0.303], ["Cs", "2i", 0.3294, 0.8787, 0.0971], ["Cs", "2i", 0.374, 0.8133, 0.4786], ["Sn", "2i", 0.4042, 0.5761, 0.8646], ["P", "2i", 0.2214, 0.0631, 0.7214], ["Se", "2i", 0.0272, 0.9299, 0.703], ["Se", "2i", 0.0682, 0.7737, 0.8727], ["Se", "2i", 0.1308, 0.1982, 0.5589], ["Se", "2i", 0.1439, 0.1762, 0.8601], ["Se", "2i", 0.316, 0.4064, 0.029], ["Se", "2i", 0.4685, 0.4791, 0.692], ["Se", "2i", 0.4868, 0.0933, 0.2636]], "relaxed_in": "r²SCAN+rVV10", "starting_structure": "a calculated one from the Materials Project"}, "values": {"electron_mass_mₑ": 1.1, "electron_masses_by_direction_mₑ": {"at 19° from a": 0.69, "at 13° from [1−1−1]": 0.99, "at 20° from the normal to the ac plane": 3.4}, "electron_density_of_states_mass_mₑ": 1.8, "effective_density_of_conduction_states_at_300_K_per_cm3": 5.9e+19, "conduction_bottom_at": "Γ", "distance_to_the_next_conduction_band_eV": 0.1, "hole_mass_mₑ": 18, "hole_masses_by_direction_mₑ": {"at 14° from [1−11]": 8.0, "at 4° from a": 40, "at 22° from [1−1−1]": "over 50"}, "hole_density_of_states_mass_mₑ": 9.9, "effective_density_of_valence_states_at_300_K_per_cm3": 7.8e+20, "valence_top_at": "zone-boundary point k = (0.5, 0.5, 0.5)", "distance_to_the_next_valence_band_eV": 0.01}, "ground_state": {"method": "r²SCAN+rVV10", "program": "dft", "energy_above_hull_meV_per_atom": 0, "magnetic_order": "none"}, "notes_on_the_results": {"notes": ["Holes, whose edge lies at the zone-boundary point k = (0.5, 0.5, 0.5): 7.96 mₑ at 14° from [1−11], 40.4 at 4° from a and 52 at 22° from [1−1−1], with a harmonic mean of 17.7. Their density-of-states mass, with all bands and valleys, is 9.87 mₑ. At the edge's own wavevector, the next band lies 0.16 eV lower. Among the states within 0.1 eV of the edge, that vertical distance falls to about 0.01 eV."]}, "run_times": {"this_property": ["r²SCAN+rVV10 single point with band energies, 6 runs (24 atoms, 12 k-points): from 11 s (bands at 2 k-points) to 2.1 min (bands at 320 k-points) on 16 vCPUs (AMD EPYC), summing to 7.8 min.", "BoltzTraP2, band interpolation and Boltzmann transport (24 atoms, 9 bands, 553 irreducible k-points): 6 s on 4 vCPUs (AMD EPYC).", "Together these used 2.1 vCPU-hours."]}}